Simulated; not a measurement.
{"formula": "C8H8Br2CoN4", "space_group": "I4_122", "property": "infrared spectrum", "method": {"name": "r²SCAN+rVV10, from the harmonic vibrations at Γ and the Born charges, with those charges from Berry phases, and with the electronic permittivity in HSE06", "program": "dft", "known_error": "In our tests of r²SCAN on 200 measured infrared and Raman lines of 41 crystals, half of the frequencies were within 1.6% and nine in ten within 7%, soft ones worst, but no intensity was compared with a measurement; none of those tests was on a magnet."}, "notes": ["In our tests HSE06's electronic permittivity was 5% below the measured one in MnO, and 7 to 25% below PBEsol+U's in four oxides.", "By symmetry, the optical modes are 14A1 + 16B1 + 18B2, seen in Raman spectra alone; 19A2, seen in infrared spectra alone; and 34E, seen in both Raman and infrared spectra.", "Only a few kinds of bond are examined in naming a mode's motion, so it may also stretch others.", "The lines are at their harmonic, transverse frequencies. Stability away from Γ wasn't calculated. Intensities are areas, averaged over directions and for a mole of the formula as it's written. A relative one has the largest as 100, and is null where symmetry forbids the line. Brackets give the direction of the field that is absorbed. Only the main shares of the kinetic energy are given.", "Harmonic stretches of bonds to H lie several per cent above the real ones.", "The remaining notes are on the crystal's structure and ground state.", "Without a U, the gap in r²SCAN+rVV10 of a compound with moments on an open d shell can be several times too narrow.", "r²SCAN+rVV10 can choose the wrong magnetic order, or give one to a crystal that really has none."], "caution": "Some of these results are doubtful; see the notes after them.", "values": {"infrared_active_lines": 53, "strongest_line_cm-1": 1418, "its_intensity_km_per_mol": 503, "total_intensity_km_per_mol": 2086, "highest_polar_longitudinal_frequency_cm-1": 3219, "lines": [{"frequency_cm-1": 42, "symmetry": "E (⊥ c)", "relative_intensity": 0, "raman_active": true, "kinetic_energy": "Br 49%, C 28%"}, {"frequency_cm-1": 62, "symmetry": "E (⊥ c)", "relative_intensity": 0, "raman_active": true, "kinetic_energy": "Br 42%, C 41%"}, {"frequency_cm-1": 68, "symmetry": "B1", "relative_intensity": null, "raman_active": true, "kinetic_energy": "Br 85%"}, {"frequency_cm-1": 73, "symmetry": "A2 (∥ c)", "relative_intensity": 0, "raman_active": false, "kinetic_energy": "Br 86%"}, {"frequency_cm-1": 87, "symmetry": "A2 (∥ c)", "relative_intensity": 1, "raman_active": false, "kinetic_energy": "C 77%"}, {"frequency_cm-1": 88, "symmetry": "B2", "relative_intensity": null, "raman_active": true, "kinetic_energy": "C 67%, Br 21%"}, {"frequency_cm-1": 91, "symmetry": "E (⊥ c)", "relative_intensity": 0, "raman_active": true, "kinetic_energy": "Br 48%, C 31%"}, {"frequency_cm-1": 95, "symmetry": "B1", "relative_intensity": null, "raman_active": true, "kinetic_energy": "Br 97%"}, {"frequency_cm-1": 110, "symmetry": "A1", "relative_intensity": null, "raman_active": true, "kinetic_energy": "Br 82%"}, {"frequency_cm-1": 120, "symmetry": "E (⊥ c)", "relative_intensity": 6, "raman_active": true, "kinetic_energy": "Br 38%, C 29%, N 17%"}, {"frequency_cm-1": 122, "symmetry": "A2 (∥ c)", "relative_intensity": 8, "raman_active": false, "kinetic_energy": "Br 47%, Co 28%"}, {"frequency_cm-1": 123, "symmetry": "B2", "relative_intensity": null, "raman_active": true, "kinetic_energy": "Br 70%, C 23%"}, {"frequency_cm-1": 137, "symmetry": "E (⊥ c)", "relative_intensity": 5, "raman_active": true, "kinetic_energy": "C 38%, Br 28%, N 25%"}, {"frequency_cm-1": 145, "symmetry": "B2", "relative_intensity": null, "raman_active": true, "kinetic_energy": "C 49%, N 43%", "motion": "shifts C₄H₄N₂ groups"}, {"frequency_cm-1": 152, "symmetry": "A2 (∥ c)", "relative_intensity": 0, "raman_active": false, "kinetic_energy": "C 39%, N 36%"}, {"frequency_cm-1": 154, "symmetry": "B1", "relative_intensity": null, "raman_active": true, "kinetic_energy": "Co 46%, C 20%, N 19%"}, {"frequency_cm-1": 158, "symmetry": "E (⊥ c)", "relative_intensity": 9, "raman_active": true, "kinetic_energy": "Br 41%, C 31%, N 16%"}, {"frequency_cm-1": 167, "symmetry": "E (⊥ c)", "relative_intensity": 2, "raman_active": true, "kinetic_energy": "C 42%, Co 22%, N 22%", "motion": "turns C₄H₄N₂ groups"}, {"frequency_cm-1": 170, "symmetry": "B1", "relative_intensity": null, "raman_active": true, "kinetic_energy": "C 57%, N 31%", "motion": "shifts C₄H₄N₂ groups"}, {"frequency_cm-1": 177, "symmetry": "A1", "relative_intensity": null, "raman_active": true, "kinetic_energy": "C 50%, N 28%, Br 18%", "motion": "shifts C₄H₄N₂ groups"}, {"frequency_cm-1": 184, "symmetry": "E (⊥ c)", "relative_intensity": 8, "raman_active": true, "kinetic_energy": "C 34%, Co 30%, N 25%"}, {"frequency_cm-1": 190, "symmetry": "B2", "relative_intensity": null, "raman_active": true, "kinetic_energy": "C 67%, N 18%", "motion": "shifts C₄H₄N₂ groups"}, {"frequency_cm-1": 196, "symmetry": "A2 (∥ c)", "relative_intensity": 1, "raman_active": false, "kinetic_energy": "C 46%, Co 37%"}, {"frequency_cm-1": 198, "symmetry": "A1", "relative_intensity": null, "raman_active": true, "kinetic_energy": "C 52%, N 34%", "motion": "turns C₄H₄N₂ groups"}, {"frequency_cm-1": 199, "symmetry": "B1", "relative_intensity": null, "raman_active": true, "kinetic_energy": "Co 50%, C 27%"}, {"frequency_cm-1": 228, "symmetry": "E (⊥ c)", "relative_intensity": 11, "raman_active": true, "kinetic_energy": "Co 65%, C 20%"}, {"frequency_cm-1": 254, "symmetry": "A2 (∥ c)", "relative_intensity": 4, "raman_active": false, "kinetic_energy": "C 39%, N 35%, Co 15%", "motion": "turns C₄H₄N₂ groups"}, {"frequency_cm-1": 260, "symmetry": "B2", "relative_intensity": null, "raman_active": true, "kinetic_energy": "N 44%, C 44%", "motion": "turns C₄H₄N₂ groups"}, {"frequency_cm-1": 262, "symmetry": "E (⊥ c)", "relative_intensity": 1, "raman_active": true, "kinetic_energy": "C 37%, Co 27%, N 26%", "motion": "turns C₄H₄N₂ groups"}, {"frequency_cm-1": 369, "symmetry": "E (⊥ c)", "relative_intensity": 0, "raman_active": true, "kinetic_energy": "C 56%, H 31%", "motion": "bends C₄H₄N₂ groups"}, {"frequency_cm-1": 380, "symmetry": "A2 (∥ c)", "relative_intensity": 3, "raman_active": false, "kinetic_energy": "C 55%, H 31%", "motion": "bends C₄H₄N₂ groups"}, {"frequency_cm-1": 385, "symmetry": "B2", "relative_intensity": null, "raman_active": true, "kinetic_energy": "C 56%, H 31%", "motion": "bends C₄H₄N₂ groups"}, {"frequency_cm-1": 445, "symmetry": "E (⊥ c)", "relative_intensity": 0, "raman_active": true, "kinetic_energy": "N 63%, C 22%", "motion": "bends C₄H₄N₂ groups"}, {"frequency_cm-1": 457, "symmetry": "B1", "relative_intensity": null, "raman_active": true, "kinetic_energy": "N 64%, C 22%", "motion": "bends C₄H₄N₂ groups"}, {"frequency_cm-1": 458, "symmetry": "A1", "relative_intensity": null, "raman_active": true, "kinetic_energy": "N 66%, C 21%", "motion": "bends C₄H₄N₂ groups"}, {"frequency_cm-1": 659, "symmetry": "E (⊥ c)", "relative_intensity": 4, "raman_active": true, "kinetic_energy": "N 49%, C 45%", "motion": "bends C₄H₄N₂ groups"}, {"frequency_cm-1": 663, "symmetry": "A2 (∥ c)", "relative_intensity": 5, "raman_active": false, "kinetic_energy": "N 49%, C 44%", "motion": "bends C₄H₄N₂ groups"}, {"frequency_cm-1": 666, "symmetry": "B2", "relative_intensity": null, "raman_active": true, "kinetic_energy": "N 50%, C 44%", "motion": "bends C₄H₄N₂ groups"}, {"frequency_cm-1": 695, "symmetry": "E (⊥ c)", "relative_intensity": 0, "raman_active": true, "kinetic_energy": "C 69%, N 24%", "motion": "bends C₄H₄N₂ groups"}, {"frequency_cm-1": 696, "symmetry": "B1", "relative_intensity": null, "raman_active": true, "kinetic_energy": "C 70%, N 24%", "motion": "bends C₄H₄N₂ groups"}, {"frequency_cm-1": 699, "symmetry": "A1", "relative_intensity": null, "raman_active": true, "kinetic_energy": "C 71%, N 23%", "motion": "bends C₄H₄N₂ groups"}, {"frequency_cm-1": 718, "symmetry": "E (⊥ c)", "relative_intensity": 18, "raman_active": true, "kinetic_energy": "H 53%, C 26%, N 21%", "motion": "bends C₄H₄N₂ groups"}, {"frequency_cm-1": 725, "symmetry": "A2 (∥ c)", "relative_intensity": 19, "raman_active": false, "kinetic_energy": "H 51%, C 26%, N 22%", "motion": "bends C₄H₄N₂ groups"}, {"frequency_cm-1": 728, "symmetry": "B2", "relative_intensity": null, "raman_active": true, "kinetic_energy": "H 51%, C 26%, N 22%", "motion": "bends C₄H₄N₂ groups"}, {"frequency_cm-1": 828, "symmetry": "E (⊥ c)", "relative_intensity": 3, "raman_active": true, "kinetic_energy": "H 58%, C 27%, N 15%", "motion": "bends C₄H₄N₂ groups"}, {"frequency_cm-1": 831, "symmetry": "B2", "relative_intensity": null, "raman_active": true, "kinetic_energy": "H 60%, C 25%", "motion": "bends C₄H₄N₂ groups"}, {"frequency_cm-1": 832, "symmetry": "A2 (∥ c)", "relative_intensity": 6, "raman_active": false, "kinetic_energy": "H 60%, C 25%, N 15%", "motion": "bends C₄H₄N₂ groups"}, {"frequency_cm-1": 964, "symmetry": "A2 (∥ c)", "relative_intensity": 2, "raman_active": false, "kinetic_energy": "H 67%, C 30%", "motion": "bends C₄H₄N₂ groups"}, {"frequency_cm-1": 965, "symmetry": "E (⊥ c)", "relative_intensity": 0, "raman_active": true, "kinetic_energy": "H 67%, C 30%", "motion": "bends C₄H₄N₂ groups"}, {"frequency_cm-1": 965, "symmetry": "B2", "relative_intensity": null, "raman_active": true, "kinetic_energy": "H 68%, C 29%", "motion": "bends C₄H₄N₂ groups"}, {"frequency_cm-1": 995, "symmetry": "E (⊥ c)", "relative_intensity": 4, "raman_active": true, "kinetic_energy": "H 71%, C 28%", "motion": "bends C₄H₄N₂ groups"}, {"frequency_cm-1": 999, "symmetry": "A1", "relative_intensity": null, "raman_active": true, "kinetic_energy": "H 71%, C 27%", "motion": "bends C₄H₄N₂ groups"}, {"frequency_cm-1": 1000, "symmetry": "B1", "relative_intensity": null, "raman_active": true, "kinetic_energy": "H 71%, C 27%", "motion": "bends C₄H₄N₂ groups"}, {"frequency_cm-1": 1016, "symmetry": "E (⊥ c)", "relative_intensity": 4, "raman_active": true, "kinetic_energy": "H 67%, C 33%", "motion": "bends C₄H₄N₂ groups"}, {"frequency_cm-1": 1020, "symmetry": "A2 (∥ c)", "relative_intensity": 6, "raman_active": false, "kinetic_energy": "H 67%, C 32%", "motion": "bends C₄H₄N₂ groups"}, {"frequency_cm-1": 1022, "symmetry": "B2", "relative_intensity": null, "raman_active": true, "kinetic_energy": "H 68%, C 32%", "motion": "bends C₄H₄N₂ groups"}, {"frequency_cm-1": 1035, "symmetry": "E (⊥ c)", "relative_intensity": 4, "raman_active": true, "kinetic_energy": "N 65%, C 32%", "motion": "stretches Co–N"}, {"frequency_cm-1": 1036, "symmetry": "B1", "relative_intensity": null, "raman_active": true, "kinetic_energy": "N 64%, C 31%", "motion": "stretches Co–N"}, {"frequency_cm-1": 1041, "symmetry": "A1", "relative_intensity": null, "raman_active": true, "kinetic_energy": "N 64%, C 32%", "motion": "stretches Co–N"}, {"frequency_cm-1": 1088, "symmetry": "E (⊥ c)", "relative_intensity": 0, "raman_active": true, "kinetic_energy": "C 75%, H 18%", "motion": "bends C₄H₄N₂ groups"}, {"frequency_cm-1": 1088, "symmetry": "A1", "relative_intensity": null, "raman_active": true, "kinetic_energy": "C 74%, H 18%", "motion": "bends C₄H₄N₂ groups"}, {"frequency_cm-1": 1091, "symmetry": "B1", "relative_intensity": null, "raman_active": true, "kinetic_energy": "C 75%, H 18%", "motion": "bends C₄H₄N₂ groups"}, {"frequency_cm-1": 1097, "symmetry": "A2 (∥ c)", "relative_intensity": 17, "raman_active": false, "kinetic_energy": "H 65%, C 18%, N 17%", "motion": "bends C₄H₄N₂ groups"}, {"frequency_cm-1": 1098, "symmetry": "E (⊥ c)", "relative_intensity": 3, "raman_active": true, "kinetic_energy": "H 61%, C 21%, N 18%", "motion": "bends C₄H₄N₂ groups"}, {"frequency_cm-1": 1101, "symmetry": "B2", "relative_intensity": null, "raman_active": true, "kinetic_energy": "H 64%, C 18%, N 18%", "motion": "bends C₄H₄N₂ groups"}, {"frequency_cm-1": 1157, "symmetry": "E (⊥ c)", "relative_intensity": 4, "raman_active": true, "kinetic_energy": "C 52%, H 44%", "motion": "bends C₄H₄N₂ groups"}, {"frequency_cm-1": 1162, "symmetry": "B1", "relative_intensity": null, "raman_active": true, "kinetic_energy": "C 54%, H 41%", "motion": "bends C₄H₄N₂ groups"}, {"frequency_cm-1": 1166, "symmetry": "A1", "relative_intensity": null, "raman_active": true, "kinetic_energy": "C 54%, H 41%", "motion": "bends C₄H₄N₂ groups"}, {"frequency_cm-1": 1216, "symmetry": "E (⊥ c)", "relative_intensity": 6, "raman_active": true, "kinetic_energy": "H 74%, C 22%", "motion": "bends C₄H₄N₂ groups"}, {"frequency_cm-1": 1227, "symmetry": "A2 (∥ c)", "relative_intensity": 18, "raman_active": false, "kinetic_energy": "H 69%, C 26%", "motion": "bends C₄H₄N₂ groups"}, {"frequency_cm-1": 1231, "symmetry": "B2", "relative_intensity": null, "raman_active": true, "kinetic_energy": "H 69%, C 26%", "motion": "bends C₄H₄N₂ groups"}, {"frequency_cm-1": 1276, "symmetry": "E (⊥ c)", "relative_intensity": 0, "raman_active": true, "kinetic_energy": "C 59%, N 38%", "motion": "stretches C–N antisymmetrically"}, {"frequency_cm-1": 1278, "symmetry": "A2 (∥ c)", "relative_intensity": 0, "raman_active": false, "kinetic_energy": "C 59%, N 38%", "motion": "stretches C–N antisymmetrically"}, {"frequency_cm-1": 1281, "symmetry": "B2", "relative_intensity": null, "raman_active": true, "kinetic_energy": "C 58%, N 37%", "motion": "stretches C–N antisymmetrically"}, {"frequency_cm-1": 1374, "symmetry": "E (⊥ c)", "relative_intensity": 0, "raman_active": true, "kinetic_energy": "H 86%", "motion": "bends C₄H₄N₂ groups"}, {"frequency_cm-1": 1378, "symmetry": "B2", "relative_intensity": null, "raman_active": true, "kinetic_energy": "H 86%", "motion": "bends C₄H₄N₂ groups"}, {"frequency_cm-1": 1378, "symmetry": "A2 (∥ c)", "relative_intensity": 1, "raman_active": false, "kinetic_energy": "H 86%", "motion": "bends C₄H₄N₂ groups"}, {"frequency_cm-1": 1418, "symmetry": "E (⊥ c)", "relative_intensity": 100, "raman_active": true, "kinetic_energy": "N 48%, H 35%, C 18%", "motion": "stretches C–N"}, {"frequency_cm-1": 1427, "symmetry": "B1", "relative_intensity": null, "raman_active": true, "kinetic_energy": "N 46%, H 37%, C 17%"}, {"frequency_cm-1": 1428, "symmetry": "A1", "relative_intensity": null, "raman_active": true, "kinetic_energy": "N 47%, H 36%, C 17%"}, {"frequency_cm-1": 1487, "symmetry": "A2 (∥ c)", "relative_intensity": 27, "raman_active": false, "kinetic_energy": "H 47%, C 43%"}, {"frequency_cm-1": 1487, "symmetry": "E (⊥ c)", "relative_intensity": 6, "raman_active": true, "kinetic_energy": "H 48%, C 42%"}, {"frequency_cm-1": 1490, "symmetry": "B2", "relative_intensity": null, "raman_active": true, "kinetic_energy": "H 49%, C 41%"}, {"frequency_cm-1": 1593, "symmetry": "A1", "relative_intensity": null, "raman_active": true, "kinetic_energy": "C 67%, N 18%, H 15%", "motion": "stretches C–N"}, {"frequency_cm-1": 1593, "symmetry": "E (⊥ c)", "relative_intensity": 7, "raman_active": true, "kinetic_energy": "C 67%, N 17%, H 16%", "motion": "stretches C–N"}, {"frequency_cm-1": 1595, "symmetry": "B1", "relative_intensity": null, "raman_active": true, "kinetic_energy": "C 67%, N 17%, H 16%", "motion": "stretches C–N"}, {"frequency_cm-1": 1617, "symmetry": "E (⊥ c)", "relative_intensity": 26, "raman_active": true, "kinetic_energy": "C 77%"}, {"frequency_cm-1": 1621, "symmetry": "A2 (∥ c)", "relative_intensity": 48, "raman_active": false, "kinetic_energy": "C 77%"}, {"frequency_cm-1": 1626, "symmetry": "B2", "relative_intensity": null, "raman_active": true, "kinetic_energy": "C 77%"}, {"frequency_cm-1": 3192, "symmetry": "E (⊥ c)", "relative_intensity": 3, "raman_active": true, "kinetic_energy": "H 92%", "motion": "stretches C–H"}, {"frequency_cm-1": 3193, "symmetry": "E (⊥ c)", "relative_intensity": 1, "raman_active": true, "kinetic_energy": "H 92%", "motion": "stretches C–H"}, {"frequency_cm-1": 3199, "symmetry": "B1", "relative_intensity": null, "raman_active": true, "kinetic_energy": "H 92%", "motion": "stretches C–H"}, {"frequency_cm-1": 3199, "symmetry": "A1", "relative_intensity": null, "raman_active": true, "kinetic_energy": "H 92%", "motion": "stretches C–H"}, {"frequency_cm-1": 3201, "symmetry": "A2 (∥ c)", "relative_intensity": 0, "raman_active": false, "kinetic_energy": "H 92%", "motion": "stretches C–H"}, {"frequency_cm-1": 3202, "symmetry": "B2", "relative_intensity": null, "raman_active": true, "kinetic_energy": "H 92%", "motion": "stretches C–H"}, {"frequency_cm-1": 3207, "symmetry": "E (⊥ c)", "relative_intensity": 5, "raman_active": true, "kinetic_energy": "H 91%", "motion": "stretches C–H"}, {"frequency_cm-1": 3208, "symmetry": "B1", "relative_intensity": null, "raman_active": true, "kinetic_energy": "H 91%", "motion": "stretches C–H"}, {"frequency_cm-1": 3208, "symmetry": "A1", "relative_intensity": null, "raman_active": true, "kinetic_energy": "H 91%", "motion": "stretches C–H"}, {"frequency_cm-1": 3219, "symmetry": "E (⊥ c)", "relative_intensity": 4, "raman_active": true, "kinetic_energy": "H 91%", "motion": "stretches C–H"}, {"frequency_cm-1": 3220, "symmetry": "A1", "relative_intensity": null, "raman_active": true, "kinetic_energy": "H 91%", "motion": "stretches C–H"}, {"frequency_cm-1": 3220, "symmetry": "B1", "relative_intensity": null, "raman_active": true, "kinetic_energy": "H 91%", "motion": "stretches C–H"}]}, "structure": {"cell": {"a": 7.478, "c": 19.612}, "sites": [["Co", "4a", 0, 0, 0], ["C", "8f", 0.583, 0.25, 0.125], ["C", "8f", 0.9403, 0.25, 0.125], ["C", "16g", 0.1621, 0.679, 0.9249], ["N", "16g", 0.1418, 0.6581, 0.1743], ["H", "8f", 0.0849, 0.25, 0.125], ["H", "8f", 0.4386, 0.25, 0.125], ["H", "16g", 0.0919, 0.6141, 0.9663], ["Br", "8d", 0.2437, 0.2437, 0]], "relaxed_in": "r²SCAN+rVV10", "starting_structure": "a measured one from the Crystallography Open Database"}, "ground_state": {"method": "r²SCAN+rVV10", "program": "dft", "energy_above_hull_meV_per_atom": 223, "magnetic_order": "antiferromagnetic"}, "notes_on_the_results": {"notes": ["The Born charges, as means over directions and each element's atoms, are 1.82 for Co, 0.20 for C, −0.65 for N, 0.17 for H and −1.12 for Br. A line's dipole needn't follow from the mean Born charges, since their principal values run from 1.47 to 2.32 for Co, from −0.97 to 0.63 for C, from −0.93 to −0.25 for N and from −1.46 to −0.87 for Br.", "The lowest vibration at Γ, at 42 cm⁻¹, is too near zero to tell whether the crystal would distort."]}, "run_times": {"this_property": ["r²SCAN+rVV10 finite-difference Γ-point phonons with their ground state (46 atoms, 32 k-points, spin-polarised): 1.9 h on 16 vCPUs (AMD EPYC).", "r²SCAN+rVV10 single point with Berry-phase polarisation, 36 runs (46 atoms, 4×4×4 k-mesh, spin-polarised): 31 s to 2.4 min each on 16 vCPUs, summing to 43 min.", "HSE06 single point (46 atoms, 9 k-points, spin-polarised): 2.6 min on 16 vCPUs (Intel Xeon).", "HSE06 DFPT permittivity and Born charges with their ground state, stopped by an error (46 atoms, 9 k-points, spin-polarised): 11 min on 32 vCPUs (Intel Xeon).", "HSE06 DFPT permittivity and Born charges with their ground state (46 atoms, 9 k-points, spin-polarised): 23 min on 32 vCPUs (Intel Xeon).", "Together these used 60 vCPU-hours."]}}